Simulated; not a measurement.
{"formula": "C12H8F2N2", "space_group": "P2_1/c", "property": "refractive index and optical absorption", "method": {"name": "r²SCAN+rVV10 by independent particles, moved to HSE06's gap, without excitons, local fields, phonons or spin–orbit coupling", "program": "dft", "known_error": "In our tests on three crystals of molecules or rare-gas atoms the refractive index was 6 to 9% too high, partly because their relaxed cells are denser than the measured ones."}, "notes": ["Local fields, which are strong in a molecule or a molecular ion, would lower the index most along its bonds, and can halve the birefringence.", "The onsets rest on HSE06's gap, which is too narrow in such crystals, and leave out excitons, which lower a real edge and so take back much of that error, or reverse it. In our two tests, that gap lay 0.3 and 0.4 eV above the measured edge of absorption.", "Coordinates of k are in the reciprocal axes of the conventional cell.", "The remaining notes are on the crystal's structure and ground state.", "In a crystal of molecules, the gap in r²SCAN+rVV10 was typically 35 to 45% narrower than by G₀W₀ in our tests."], "structure": {"cell": {"a": 3.747, "b": 5.727, "c": 21.843, "beta": 91.5}, "sites": [["C", "4e", 0.0261, 0.0803, 0.3677], ["C", "4e", 0.0812, 0.1379, 0.4294], ["C", "4e", 0.1343, 0.2317, 0.3222], ["C", "4e", 0.241, 0.149, 0.9454], ["C", "4e", 0.2947, 0.0606, 0.8399], ["C", "4e", 0.3489, -0.004, 0.9006], ["H", "4e", 0.1025, 0.0837, 0.6441], ["H", "4e", 0.0964, 0.1907, 0.2742], ["H", "4e", 0.2741, 0.1066, 0.9933], ["H", "4e", 0.4742, 0.6697, 0.412], ["N", "4e", 0.0368, 0.0254, 0.5275], ["F", "4e", 0.4035, 0.5877, 0.296]], "relaxed_in": "r²SCAN+rVV10", "starting_structure": "a measured one from the Crystallography Open Database"}, "values": {"refractive_index_at_long_wavelengths": 1.9, "electronic_permittivity": 3.62, "refractive_index_at_589_nm": 2.03, "refractive_index_at_589_nm_by_polarisation": {"nearly perpendicular to the bc plane": 1.62, "along b": 2.01, "at 9° from c": 2.39}, "birefringence_at_long_wavelengths": 0.598, "birefringence_at_589_nm": 0.773, "abbe_number": 7.6, "onset_of_direct_absorption_at_1_per_μm_eV": 3.31, "onset_above_band_gap_eV": 0.21, "onset_of_direct_absorption_at_10_per_μm_eV": 3.41, "direct_absorption_at_589_nm_per_μm": 0, "efficiency_of_an_ideal_solar_cell_0.5_μm_thick_by_direct_absorption_percent": 2.3}, "ground_state": {"method": "r²SCAN+rVV10", "program": "dft", "energy_above_hull_meV_per_atom": 378, "magnetic_order": "none"}, "notes_on_the_results": {"notes": ["Every transition is moved up by 0.99 eV, which makes the least direct gap 3.14 eV, as in HSE06. The band gap in HSE06 is 3.10 eV, and without phonons nothing is absorbed between the two.", "The transition across r²SCAN+rVV10's least direct gap, at the zone-boundary point k = (0.5, 0, 0), is forbidden or nearly so: its Kane energy 2|p|²/m is under 0.01 eV. The first transition at that point whose mean Kane energy is 1 eV or more lies 0.46 eV higher.", "Some polarisation reaches 1 per μm at 3.25 eV, and at 3.52 eV all of them do, a spread of 0.27 eV. The first polarisation lies at 5° from c and the last at 29° from a, 67° apart.", "Up to 10 eV, the mean ε₂, smoothed by 0.1 eV, has peaks of 13 at 3.6 eV, 1.2 at 4.5 eV, 2.3 at 5.4 eV and 4.3 at 6.4 eV.", "Sunlight (AM1.5G) offers 1.4 mA/cm² above the band gap of 3.10 eV, of which a film 500 nm thick on a mirror, with no reflection at its front, absorbs 0.9. With only the radiative loss of a perfect absorber with that gap, a film's efficiency would be 2.3%.", "The remaining notes are on the crystal's structure and ground state.", "Its volume ends 5% smaller than in the measured structure from which it began. The calculation leaves out thermal and zero-point expansion."]}, "run_times": {"this_property": ["HSE06 single point with band energies (48 atoms, 24 k-points, bands at 4 k-points): 32 s on 16 vCPUs (Intel Xeon).", "r²SCAN+rVV10 single point with independent-particle optics (48 atoms, 36 k-points, 18-point k-mesh for the optics, 195 bands, k·p interpolation between the k-points): 25 s on 16 vCPUs (Intel Xeon).", "r²SCAN+rVV10 single point with independent-particle optics (48 atoms, 36 k-points, 1 k-point for the optics, 62 empty bands): 22 s on 16 vCPUs (Intel Xeon).", "Together these used 21 vCPU-minutes."]}}